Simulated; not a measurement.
{"material": "Ni₃Si on 4H-SiC(0001)", "family": "contacts to silicon carbide", "design": {"semiconductor": "4H-SiC", "face": "(0001)", "contact": "Ni3Si"}, "name": "Ni₃Si on 4H-SiC(0001)", "semiconductor": "4H-SiC", "semiconductor_face": "(0001)", "contact": "Ni3Si", "contact_structure": "Cu₃Au type", "contact_space_group": "Pm-3m", "spin": "none, so any magnetic order is left out", "terminating_element": null, "segregated_element": null, "method": "Periodic cells of alternating semiconductor and contact, each with two interfaces and its own orientation of the contact, which takes the strain. The learned potential PET-MAD chose each cell's endings and arrangement. Our DFT code then relaxed all but the semiconductor's middle in r²SCAN (PAW, 480 eV). A barrier joins r²SCAN's Fermi level to the bulk's HSE06 band edges through the electrostatic potential in that middle, with spin–orbit coupling in the valence edge. It is the named face's, and the interface energy is the mean of that face's and the opposite one's. The interface energy is against the bulk semiconductor and the strained contact, whose strain energy is the learned potential's, at the chemical potentials given, which are in the middle of any range that is left free, and against the pure element for any added atoms. That with no reservoir has each cell at the potentials that favour it least, of those that the two crystals allow. A relaxation has settled once its forces are under 0.12 eV/Å and the next step promises under 0.03 eV, or once they are under 0.35 eV/Å and two steps have gained under 0.03 eV.", "check_against_measurements": {"summary": "This method failed its comparison with measurements on such contacts. Against 8 published barriers of cleanly laid or reacted contacts on bare 6H-SiC, it was 0.39 eV off (root mean square), and 0.18 eV too high on average. Seven more, on oxygen-covered 3C-SiC, were 0.71 eV too low. Over all 15, the difference between two contacts was 0.51 eV off, which is worse than the 0.41 eV of predicting none, and had the right sign in only 12 of 23 pairs that differ by 0.2 eV or more. Most compounds, and interface energies, are unchecked. The calculated gaps are 0.11 to 0.14 eV under the measured ones in Hara's thesis (Kyoto University). So these values are this method's, and aren't known to be a real contact's.", "properties": {}}, "notes": ["with one cell, the barrier is that of the arrangement found, and another search could give a different one", "on this polar face the barrier is rough, as the potential's slope in the semiconductor's middle is followed in a straight line to the face", "every interface is clean and at 0 K; the search lets the outer 3 to 4 Å of each crystal mix, which for a reactive metal can take up most or all of the contact, as that may be only 11 Å thick", "the search is short and can miss the lowest arrangement, and the barriers have no image lowering or band bending", "the k-mesh is shifted to leave out the zone's centre, so states at a band's very edge aren't sampled; a negative barrier means that the Fermi level lies in the band, and its size is rough", "VASP supplied the band edges' small steps from the k-mesh to the true extrema, and the spin–orbit shift", "the search could add or remove outer atoms, so the element that meets the contact needn't be the one that usually ends this face"], "electron_barrier_eV": 1.79, "hole_barrier_eV": 1.35, "hse06_band_gap_eV": 3.14, "interface_energy_J_per_m2": 1.5, "interface_energy_with_no_reservoir_J_per_m2": 1.89, "values_are": "means over the cells", "cells_without_a_result": 0, "barrier_standard_error_eV": 0.27, "barrier_standard_error_is": "from the 0.27 eV by which such a contact's cells usually scatter", "chemical_potentials_against_the_elements_eV": {"Si": -0.36, "C": -0.36, "Ni": -0.46}, "cells": [{"contact_face": "(111)", "contact_strains_percent": [-4.1, -4.1], "area_angstrom2": 57.4, "formula": "C63Ni60Si91", "electron_barrier_eV": 1.79, "hole_barrier_eV": 1.35, "interface_energy_J_per_m2": 1.5, "rough_electron_barrier_at_the_opposite_face_eV": 0.98, "k_mesh": [4, 4, 1], "largest_force_eV_per_angstrom": 0.071, "relaxation_settled": true, "thickest_mixed_layer_angstrom": 0.4, "contact_atoms": 79, "contact_atoms_over_3.6_angstrom_from_the_semiconductors": 48, "structure_from_the_learned_potential": {"lattice_angstrom": [[-1.538, 7.991, 0.0], [-6.152, -5.327, 0.0], [-1.565, -2.882, 38.85]], "species": ["Si", "Si", "Ni", "Ni", "Si", "Ni", "Ni", "Ni", "Ni", "Ni", "Ni", "Ni", "Si", "Ni", "Ni", "Ni", "Ni", "Ni", "Ni", "Ni", "Ni", "Si", "Si", "Si", "Si", "Si", "Si", "Si", "C", "C", "C", "C", "C", "C", "C", "Si", "Si", "Si", "Si", "Si", "Si", "Si", "C", "C", "C", "C", "C", "C", "C", "Si", "Si", "Si", "Si", "Si", "Si", "Si", "C", "C", "C", "C", "C", "C", "C", "Si", "Si", "Si", "Si", "Si", "Si", "Si", "C", "C", "C", "C", "C", "C", "C", "Si", "Si", "Si", "Si", "Si", "Si", "Si", "C", "C", "C", "C", "C", "C", "C", "Si", "Si", "Si", "Si", "Si", "Si", "Si", "C", "C", "C", "C", "C", "C", "C", "Si", "Si", "Si", "Si", "Si", "Si", "Si", "C", "C", "C", "C", "C", "C", "C", "Si", "Si", "Si", "Si", "Si", "Si", "Si", "C", "C", "C", "C", "C", "C", "C", "Si", "Si", "Si", "Si", "Si", "Si", "Si", "C", "C", "C", "C", "C", "C", "C", "Si", "Si", "Si", "Si", "Si", "Si", "Si", "Ni", "Ni", "Ni", "Ni", "Ni", "Ni", "Si", "Ni", "Si", "Si", "Si", "Si", "Ni", "Ni", "Ni", "Ni", "Ni", "Ni", "Ni", "Ni", "Ni", "Si", "Si", "Si", "Ni", "Ni", "Ni", "Si", "Si", "Si", "Ni", "Ni", "Ni", "Ni", "Ni", "Ni", "Ni", "Ni", "Ni", "Si", "Si", "Si", "Ni", "Ni", "Ni", "Ni", "Ni", "Ni", "Ni", "Ni", "Ni", "Si", "Si", "Si", "Ni", "Ni", "Ni", "Ni", "Ni", "Ni"], "cartesian_positions_angstrom": [[-2.422, 4.019, -15.772], [-7.033, 3.095, -15.739], [-5.482, 1.291, -15.818], [-1.657, -0.032, -15.819], [-3.973, -0.471, -15.69], [-6.265, -0.907, -15.778], [-3.199, 1.752, -15.762], [-3.953, 5.765, -15.71], [-1.639, 6.22, -15.697], [-0.895, 2.211, -15.694], [-4.728, -2.69, -15.666], [-4.723, 3.514, -15.602], [-1.991, 1.119, -13.902], [-6.49, 1.929, -13.699], [-1.352, 4.869, -13.657], [-3.051, 3.139, -13.642], [-5.074, -1.278, -13.633], [-4.264, 1.027, -13.613], [-5.882, -3.675, -13.598], [-1.386, -1.092, -13.59], [-4.777, 4.918, -13.569], [-1.176, 2.96, -12.39], [-4.873, 2.877, -12.384], [-3.201, -0.491, -12.378], [-5.976, 0.237, -12.272], [-3.037, 5.134, -12.26], [-0.115, 0.01, -12.178], [-4.673, -2.717, -12.045], [-1.488, 2.69, -10.479], [-3.086, -0.071, -10.476], [-4.653, 2.693, -10.461], [-6.12, 0.044, -10.39], [-3.066, 5.283, -10.382], [-0.037, 0.001, -10.334], [-4.628, -2.675, -10.239], [-3.074, 1.77, -9.919], [-1.506, 4.441, -9.772], [-1.565, -0.922, -9.759], [-6.15, 1.802, -9.745], [-4.612, -0.871, -9.72], [-4.604, 4.417, -9.716], [-6.185, -3.551, -9.705], [-3.073, 1.771, -7.968], [-1.525, 4.438, -7.89], [-1.548, -0.902, -7.882], [-6.152, 1.785, -7.873], [-4.608, 4.429, -7.853], [-4.613, -0.88, -7.855], [-6.168, -3.554, -7.846], [-3.064, 3.535, -7.26], [-4.604, 0.901, -7.253], [-1.557, 0.881, -7.251], [-1.538, 6.213, -7.241], [-6.152, -1.773, -7.222], [-3.076, -1.781, -7.224], [-6.156, 3.551, -7.221], [-1.547, 0.886, -5.359], [-3.07, 3.544, -5.364], [-6.151, -1.773, -5.342], [-1.538, 6.215, -5.353], [-3.075, -1.78, -5.343], [-4.608, 0.894, -5.36], [-6.154, 3.552, -5.342], [-6.157, -3.552, -4.72], [-1.54, 4.438, -4.721], [-4.611, -0.884, -4.72], [-6.15, 1.774, -4.721], [-1.539, -0.888, -4.72], [-3.075, 1.776, -4.72], [-4.61, 4.434, -4.721], [-6.152, -3.552, -2.836], [-1.538, 4.44, -2.836], [-4.614, -0.888, -2.836], [-6.152, 1.776, -2.836], [-1.538, -0.888, -2.836], [-3.076, 1.776, -2.836], [-4.614, 4.44, -2.836], [-4.614, -2.664, -2.205], [-6.152, 0.0, -2.205], [-3.076, 0.0, -2.205], [-4.614, 2.664, -2.205], [0.0, 0.0, -2.205], [-1.538, 2.664, -2.205], [-3.076, 5.327, -2.205], [-4.614, -2.664, -0.312], [-6.152, 0.0, -0.312], [-3.076, 0.0, -0.312], [-4.614, 2.664, -0.312], [0.0, 0.0, -0.312], [-1.538, 2.664, -0.312], [-3.076, 5.327, -0.312], [-6.152, -3.552, 0.312], [-1.538, 4.44, 0.312], [-4.614, -0.888, 0.312], [-6.152, 1.776, 0.312], [-1.538, -0.888, 0.312], [-3.076, 1.776, 0.312], [-4.614, 4.44, 0.312], [-6.152, -3.552, 2.199], [-1.538, 4.44, 2.199], [-4.614, -0.888, 2.199], [-6.152, 1.776, 2.199], [-1.538, -0.888, 2.199], [-3.076, 1.776, 2.199], [-4.614, 4.44, 2.199], [-1.538, 0.888, 2.83], [-3.076, 3.552, 2.83], [-6.152, -1.776, 2.83], [-1.538, 6.215, 2.83], [-3.076, -1.776, 2.83], [-4.614, 0.888, 2.83], [-6.152, 3.552, 2.83], [-1.535, 0.889, 4.728], [-3.079, 3.552, 4.728], [-6.154, -1.773, 4.726], [-1.535, 6.216, 4.723], [-3.075, -1.777, 4.725], [-4.61, 0.888, 4.726], [-6.151, 3.556, 4.728], [-6.151, -3.546, 5.355], [-1.543, 4.44, 5.349], [-4.613, -0.891, 5.347], [-6.148, 1.779, 5.344], [-1.536, -0.891, 5.343], [-3.073, 1.777, 5.353], [-4.615, 4.441, 5.36], [-1.535, -0.894, 7.226], [-6.146, 1.78, 7.231], [-1.548, 4.443, 7.237], [-4.614, -0.892, 7.234], [-3.07, 1.778, 7.247], [-6.15, -3.54, 7.25], [-4.617, 4.443, 7.259], [-6.158, -0.001, 7.844], [-3.068, -0.01, 7.849], [-1.542, 7.993, 7.848], [-4.608, 2.666, 7.876], [-1.535, 2.677, 7.884], [-3.08, 5.332, 7.892], [-4.612, -2.658, 7.9], [-6.169, 0.005, 9.724], [-1.544, 7.991, 9.725], [-3.059, -0.026, 9.733], [-4.602, 2.653, 9.791], [-1.535, 2.687, 9.798], [-3.089, 5.332, 9.801], [-4.619, -2.651, 9.83], [-6.165, 1.769, 10.334], [-3.052, 1.732, 10.365], [-4.628, -0.835, 10.391], [-6.163, -3.583, 10.428], [-1.543, 4.471, 10.463], [-1.517, -0.874, 10.469], [-4.617, 4.421, 10.494], [-2.726, 0.781, 12.47], [-4.94, -0.06, 12.597], [-0.366, 1.182, 12.647], [-3.462, 4.479, 12.685], [-1.159, 4.882, 12.731], [-5.712, 4.101, 12.714], [-6.648, 1.867, 12.707], [-2.735, 6.858, 12.743], [-4.276, 2.274, 12.904], [-5.71, -2.136, 12.918], [-3.324, -1.631, 12.948], [-1.936, 2.808, 12.993], [-5.296, 1.536, 14.778], [-1.424, 6.411, 14.806], [-3.708, -0.215, 14.837], [-6.821, 3.319, 14.827], [-4.506, -2.434, 14.869], [-2.991, 1.997, 14.91], [-0.662, 2.439, 14.916], [-3.717, 5.976, 14.91], [-2.212, 4.208, 14.928], [-1.424, 0.218, 14.819], [-4.517, 3.801, 15.007], [-6.051, -0.64, 15.007], [-4.76, -1.117, 16.945], [-1.696, 7.757, 16.897], [-3.226, 3.316, 16.984], [-2.45, 5.544, 16.962], [-4.002, 1.094, 16.949], [-5.528, -3.353, 16.949], [-0.923, 3.758, 16.979], [-2.463, -0.668, 16.942], [-5.539, 2.866, 16.929], [-6.308, 0.664, 16.951], [-1.693, 1.539, 16.958], [-4.766, 5.102, 16.975], [-1.167, 5.092, 19.025], [-2.705, 0.646, 19.013], [-5.786, 4.192, 19.005], [-3.474, -1.564, 19.01], [-6.559, 1.982, 19.019], [-1.94, 2.866, 19.015], [-3.478, 4.644, 19.009], [-5.016, 0.203, 19.011], [-0.396, 1.083, 18.986], [-2.699, 6.866, 18.992], [-4.257, 2.418, 19.007], [-5.78, -2.017, 18.988], [-3.739, 5.99, 21.032], [-5.29, 1.527, 21.083], [-0.665, 2.418, 21.011], [-6.049, -0.681, 21.064], [-1.421, 0.203, 21.083], [-4.508, 3.745, 21.051], [-4.516, -2.452, 21.026], [-1.431, 6.413, 21.111], [-2.98, 1.99, 21.056], [-3.73, -0.228, 21.07], [-6.82, 3.312, 21.075], [-2.216, 4.203, 21.049]]}, "structure_relaxed_in_r2scan": {"lattice_angstrom": [[-1.538, 7.991, 0.0], [-6.152, -5.327, 0.0], [-1.568, -2.877, 38.864]], "species": ["Si", "Si", "Ni", "Ni", "Si", "Ni", "Ni", "Ni", "Ni", "Ni", "Ni", "Ni", "Si", "Ni", "Ni", "Ni", "Ni", "Ni", "Ni", "Ni", "Ni", "Si", "Si", "Si", "Si", "Si", "Si", "Si", "C", "C", "C", "C", "C", "C", "C", "Si", "Si", "Si", "Si", "Si", "Si", "Si", "C", "C", "C", "C", "C", "C", "C", "Si", "Si", "Si", "Si", "Si", "Si", "Si", "C", "C", "C", "C", "C", "C", "C", "Si", "Si", "Si", "Si", "Si", "Si", "Si", "C", "C", "C", "C", "C", "C", "C", "Si", "Si", "Si", "Si", "Si", "Si", "Si", "C", "C", "C", "C", "C", "C", "C", "Si", "Si", "Si", "Si", "Si", "Si", "Si", "C", "C", "C", "C", "C", "C", "C", "Si", "Si", "Si", "Si", "Si", "Si", "Si", "C", "C", "C", "C", "C", "C", "C", "Si", "Si", "Si", "Si", "Si", "Si", "Si", "C", "C", "C", "C", "C", "C", "C", "Si", "Si", "Si", "Si", "Si", "Si", "Si", "C", "C", "C", "C", "C", "C", "C", "Si", "Si", "Si", "Si", "Si", "Si", "Si", "Ni", "Ni", "Ni", "Ni", "Ni", "Ni", "Si", "Ni", "Si", "Si", "Si", "Si", "Ni", "Ni", "Ni", "Ni", "Ni", "Ni", "Ni", "Ni", "Ni", "Si", "Si", "Si", "Ni", "Ni", "Ni", "Si", "Si", "Si", "Ni", "Ni", "Ni", "Ni", "Ni", "Ni", "Ni", "Ni", "Ni", "Si", "Si", "Si", "Ni", "Ni", "Ni", "Ni", "Ni", "Ni", "Ni", "Ni", "Ni", "Si", "Si", "Si", "Ni", "Ni", "Ni", "Ni", "Ni", "Ni"], "cartesian_positions_angstrom": [[-2.427, 4.011, -15.772], [-7.035, 3.097, -15.741], [-5.49, 1.291, -15.823], [-1.657, -0.035, -15.809], [-3.974, -0.476, -15.702], [-6.259, -0.905, -15.769], [-3.203, 1.746, -15.771], [-3.952, 5.76, -15.706], [-1.634, 6.215, -15.707], [-0.897, 2.211, -15.674], [-4.724, -2.696, -15.664], [-4.727, 3.508, -15.597], [-2.004, 1.122, -13.904], [-6.475, 1.922, -13.693], [-1.341, 4.853, -13.643], [-3.06, 3.135, -13.639], [-5.041, -1.284, -13.632], [-4.269, 1.038, -13.612], [-5.912, -3.659, -13.577], [-1.395, -1.084, -13.576], [-4.77, 4.896, -13.534], [-1.192, 2.959, -12.374], [-4.873, 2.877, -12.364], [-3.208, -0.475, -12.373], [-5.959, 0.216, -12.267], [-3.033, 5.142, -12.254], [-0.093, 0.007, -12.18], [-4.68, -2.727, -12.045], [-1.489, 2.694, -10.468], [-3.086, -0.064, -10.471], [-4.654, 2.697, -10.448], [-6.119, 0.047, -10.387], [-3.064, 5.288, -10.38], [-0.033, 0.002, -10.334], [-4.626, -2.672, -10.239], [-3.077, 1.774, -9.918], [-1.508, 4.445, -9.775], [-1.563, -0.918, -9.77], [-6.149, 1.803, -9.747], [-4.612, -0.868, -9.726], [-4.602, 4.422, -9.722], [-6.181, -3.551, -9.71], [-3.074, 1.773, -7.959], [-1.526, 4.441, -7.884], [-1.549, -0.899, -7.88], [-6.154, 1.786, -7.867], [-4.608, 4.433, -7.85], [-4.612, -0.878, -7.853], [-6.167, -3.552, -7.843], [-3.066, 3.539, -7.261], [-4.606, 0.902, -7.254], [-1.556, 0.883, -7.254], [-1.54, 6.216, -7.245], [-6.152, -1.771, -7.23], [-3.076, -1.779, -7.23], [-6.155, 3.554, -7.228], [-1.547, 0.886, -5.356], [-3.071, 3.544, -5.359], [-6.151, -1.773, -5.343], [-1.539, 6.215, -5.351], [-3.077, -1.778, -5.343], [-4.61, 0.895, -5.356], [-6.154, 3.553, -5.342], [-6.156, -3.552, -4.723], [-1.539, 4.439, -4.723], [-4.613, -0.885, -4.722], [-6.151, 1.776, -4.724], [-1.54, -0.888, -4.723], [-3.076, 1.775, -4.721], [-4.612, 4.436, -4.724], [-6.152, -3.552, -2.836], [-1.538, 4.44, -2.836], [-4.614, -0.888, -2.836], [-6.152, 1.776, -2.836], [-1.538, -0.888, -2.836], [-3.076, 1.776, -2.836], [-4.614, 4.44, -2.836], [-4.614, -2.664, -2.205], [-6.152, 0.0, -2.205], [-3.076, 0.0, -2.205], [-4.614, 2.664, -2.205], [0.0, 0.0, -2.205], [-1.538, 2.664, -2.205], [-3.076, 5.327, -2.205], [-4.614, -2.664, -0.312], [-6.152, 0.0, -0.312], [-3.076, 0.0, -0.312], [-4.614, 2.664, -0.312], [0.0, 0.0, -0.312], [-1.538, 2.664, -0.312], [-3.076, 5.327, -0.312], [-6.152, -3.552, 0.312], [-1.538, 4.44, 0.312], [-4.614, -0.888, 0.312], [-6.152, 1.776, 0.312], [-1.538, -0.888, 0.312], [-3.076, 1.776, 0.312], [-4.614, 4.44, 0.312], [-6.152, -3.552, 2.199], [-1.538, 4.44, 2.199], [-4.614, -0.888, 2.199], [-6.152, 1.776, 2.199], [-1.538, -0.888, 2.199], [-3.076, 1.776, 2.199], [-4.614, 4.44, 2.199], [-1.538, 0.888, 2.83], [-3.076, 3.552, 2.83], [-6.152, -1.776, 2.83], [-1.538, 6.215, 2.83], [-3.076, -1.776, 2.83], [-4.614, 0.888, 2.83], [-6.152, 3.552, 2.83], [-1.536, 0.892, 4.722], [-3.08, 3.556, 4.721], [-6.155, -1.771, 4.718], [-1.536, 6.218, 4.716], [-3.077, -1.776, 4.717], [-4.61, 0.89, 4.719], [-6.152, 3.558, 4.721], [-6.151, -3.542, 5.354], [-1.544, 4.443, 5.349], [-4.615, -0.888, 5.345], [-6.148, 1.781, 5.344], [-1.537, -0.889, 5.342], [-3.074, 1.782, 5.352], [-4.616, 4.444, 5.359], [-1.535, -0.889, 7.216], [-6.146, 1.787, 7.223], [-1.548, 4.447, 7.231], [-4.616, -0.885, 7.225], [-3.07, 1.784, 7.24], [-6.151, -3.534, 7.242], [-4.618, 4.446, 7.252], [-6.16, 0.006, 7.842], [-3.069, -0.004, 7.843], [-1.542, 8.001, 7.846], [-4.609, 2.669, 7.881], [-1.536, 2.681, 7.889], [-3.081, 5.336, 7.888], [-4.613, -2.65, 7.898], [-6.174, 0.012, 9.716], [-1.544, 8.002, 9.711], [-3.065, -0.023, 9.718], [-4.604, 2.659, 9.788], [-1.538, 2.688, 9.796], [-3.09, 5.341, 9.792], [-4.618, -2.639, 9.822], [-6.173, 1.777, 10.339], [-3.057, 1.729, 10.372], [-4.634, -0.822, 10.385], [-6.161, -3.577, 10.43], [-1.547, 4.478, 10.462], [-1.519, -0.859, 10.453], [-4.614, 4.428, 10.495], [-2.731, 0.788, 12.471], [-4.927, -0.082, 12.6], [-0.384, 1.184, 12.638], [-3.463, 4.478, 12.726], [-1.163, 4.873, 12.734], [-5.714, 4.106, 12.719], [-6.646, 1.88, 12.679], [-2.737, 6.846, 12.721], [-4.276, 2.275, 12.897], [-5.712, -2.151, 12.895], [-3.32, -1.621, 12.971], [-1.944, 2.813, 13.015], [-5.3, 1.522, 14.758], [-1.423, 6.413, 14.782], [-3.695, -0.219, 14.855], [-6.814, 3.308, 14.84], [-4.503, -2.44, 14.862], [-2.992, 2.001, 14.921], [-0.655, 2.438, 14.911], [-3.71, 5.968, 14.912], [-2.207, 4.208, 14.955], [-1.418, 0.219, 14.812], [-4.518, 3.788, 15.009], [-6.05, -0.647, 15.0], [-4.756, -1.132, 16.935], [-1.694, 7.73, 16.893], [-3.226, 3.298, 17.0], [-2.447, 5.525, 16.988], [-4.001, 1.078, 16.973], [-5.528, -3.378, 16.96], [-0.916, 3.737, 16.984], [-2.456, -0.691, 16.953], [-5.532, 2.842, 16.928], [-6.304, 0.644, 16.945], [-1.693, 1.517, 16.948], [-4.769, 5.082, 16.972], [-1.163, 5.086, 19.031], [-2.702, 0.639, 19.023], [-5.782, 4.183, 19.01], [-3.473, -1.574, 19.028], [-6.558, 1.976, 19.026], [-1.938, 2.859, 19.025], [-3.478, 4.642, 19.018], [-5.012, 0.193, 19.012], [-0.393, 1.076, 18.979], [-2.696, 6.86, 19.008], [-4.255, 2.407, 19.026], [-5.773, -2.026, 18.986], [-3.735, 5.986, 21.056], [-5.292, 1.512, 21.104], [-0.667, 2.408, 21.014], [-6.051, -0.697, 21.056], [-1.421, 0.197, 21.091], [-4.511, 3.74, 21.055], [-4.519, -2.462, 21.042], [-1.427, 6.404, 21.126], [-2.978, 1.982, 21.084], [-3.728, -0.236, 21.088], [-6.82, 3.302, 21.088], [-2.216, 4.194, 21.063]]}}], "notes_on_the_results": {"notes": ["the search could add or remove atoms at the chemical potentials given, as if from a reservoir, and the interface energy includes what that gained; had the two crystals been their only source, with pure elements left over, the same cells would give 1.89 J/m², or less if those elements reacted in turn"]}, "run_times": ["structure search with the learned potential PET-MAD, 2 runs (214 to 277 atoms): 1,163 to 1,580 s each on 16 vCPUs (AMD EPYC).", "r²SCAN relaxation in our DFT code (214 atoms): 243 s on 16 vCPUs (AMD EPYC).", "r²SCAN single point in our DFT code (214 atoms): 2,525 s on 16 vCPUs (AMD EPYC)."]}